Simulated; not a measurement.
{"formula": "CaMgIn4", "space_group": "Immm", "property": "relaxed structure and formation energy", "method": {"name": "r²SCAN", "program": "dft", "known_error": "On alloys and other crystals with few anions or none in our tests, it missed measured formation enthalpies by 0.05 eV per atom and volumes by 1.5% on average. Its competing phases and elements may have used any of our builds. Put on one zero, their energies agreed within 0.13 meV per atom in nine of ten, but about one magnetic run in fifty ended in another state."}, "notes": ["A learned potential took the relaxation's first steps, and DFT finished it. No distortion of lower symmetry was looked for, except any that an order of spins or orbitals brings, so the crystal may be unstable against one.", "The hull is built from a list of measured and predicted phases of these elements, in the same method. Most of those were relaxed by a learned potential and then loosely by DFT, which in a few left the potential's cell as it was.", "The states at the Fermi level are averaged over about 0.1 eV.", "The formation energy is relative to fcc Ca, hcp Mg and tetragonal In.", "Our list of phases has no other structure of this formula, so none was compared."], "values": {"formation_energy_eV_per_atom": -0.306, "energy_above_hull_meV_per_atom": 43, "cohesive_energy_eV_per_atom": 2.54, "band_gap_eV": 0.0, "states_at_fermi_level_per_eV_per_atom": 0.33, "unenhanced_sommerfeld_coefficient_mJ_per_K2_per_mol_of_atoms": 0.78, "density_g_per_cm3": 5.53, "volume_Å3_per_atom": 26.22, "magnetic_order": "none", "dimensions_of_bonding": 3, "is_polar": false, "nearest_neighbours_Å": {"In–In": 2.91, "Mg–In": 3.15, "Ca–In": 3.36}, "neighbours": {"Ca": "12 In (4 at 3.36 and 8 at 3.56 Å) and 2 Mg at 3.75 Å", "Mg": "8 In at 3.15 Å and 2 Ca at 3.75 Å [4 more In at 3.74 Å]", "In": "4 In (3 at 2.91 and 1 at 3.03 Å), 2 Mg at 3.15 Å and 3 Ca (1 at 3.36 and 2 at 3.56 Å)"}, "lowest_mixture_of_other_formulas": [{"formula": "CaIn2", "space_group": "P6_3/mmc", "share_of_atoms": 0.5, "formation_energy_eV_per_atom": -0.594, "structure_is_from": "the Materials Project"}, {"formula": "Mg2In5", "space_group": "P4/mbm", "share_of_atoms": 0.333, "formation_energy_eV_per_atom": -0.096, "structure_is_by_analogy": true}, {"formula": "Mg3In4", "space_group": "Cmmm", "share_of_atoms": 0.167, "formation_energy_eV_per_atom": -0.123, "structure_is_by_analogy": true}], "energy_above_that_mixture_meV_per_atom": 43}, "structure": {"cell": {"a": 4.707, "b": 7.502, "c": 8.91}, "sites": [["Ca", "2a", 0, 0, 0], ["Mg", "2d", 0.5, 0, 0.5], ["In", "8l", 0, 0.2016, 0.3367]], "relaxed_in": "r²SCAN", "before_relaxation": {"source": "a calculated one from the Alexandria database", "space_group": "Immm", "cell": {"a": 4.863, "b": 7.246, "c": 9.024}, "sites": [["Ca", "2a", 0, 0, 0], ["Mg", "2d", 0.5, 0, 0.5], ["In", "8l", 0, 0.2148, 0.3373]]}}, "notes_on_the_results": {"notes": ["No moments survive from a start with parallel spins."]}, "run_times": {"relaxation_and_ground_state": ["The learned potential PET-MAD, first guess at the structure, which DFT may not use (6 atoms): 14 s on 4 vCPUs (AMD EPYC).", "r²SCAN single point, 4 runs (6 atoms): from 5 s (256 k-points, light settings) to 10 s (576 k-points) on 4 vCPUs (AMD EPYC), summing to 32 s.", "r²SCAN relaxation, 2 runs (6 atoms): 5 s (576 k-points, 4 steps) and 8 s (288 k-points, 5 steps) on 16 vCPUs.", "r²SCAN single point with band energies (6 atoms, 288 k-points, bands at 231 k-points): 8 s on 16 vCPUs (Intel Xeon).", "Together these used 8.7 vCPU-minutes."]}}